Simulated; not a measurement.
{"formula": "Y3RhIn5", "space_group": "P-62m", "property": "electric field gradients and quadrupole couplings", "method": {"name": "r²SCAN", "program": "dft", "known_error": "In our tests on 74 crystals, 83 quadrupole couplings of various elements lay typically 10% from the measured ones, and within 25% four times in five, though small ones can be far off."}, "notes": ["The gradients are for atoms at rest. Vzz is the tensor's principal value of largest size. A coupling is the size of eQVzz/h, for the isotope's tabulated quadrupole moment Q (Stone, IAEA, INDC(NDS)-0833, 2021). A site's number counts its element's sites in the structure's order.", "Spin–orbit coupling is left out, which can move the gradients at and beside In. In our tests it moved some heavy elements' by next to nothing, and Bi's in Bi₂Se₃ by over half."], "caution": "Some of these results are doubtful; see the notes after them.", "structure": {"cell": {"a": 7.434, "c": 4.502}, "sites": [["Y", "3f", 0.394, 0, 0], ["Rh", "1a", 0, 0, 0], ["In", "2d", "1/3", "2/3", 0.5], ["In", "3g", 0.7633, 0, 0.5]], "relaxed_in": "r²SCAN", "starting_structure": "a guess, made by putting other elements into another crystal's structure, and relaxing or resizing it with learned potentials"}, "values": {"sites": {"Y": {"Vzz_1e21_V_per_m2": 2.71, "asymmetry": 0.65}, "Rh": {"Vzz_1e21_V_per_m2": 0.47, "asymmetry": 0.0}, "In1": {"Vzz_1e21_V_per_m2": -12.8, "asymmetry": 0.0, "Vzz_axis": "along c", "isotope": "115In", "quadrupole_coupling_size_MHz": 238, "highest_NQR_line_MHz": 39.7}, "In2": {"Vzz_1e21_V_per_m2": -11.5, "asymmetry": 0.24, "Vzz_axis": "along c", "isotope": "115In", "quadrupole_coupling_size_MHz": 215, "highest_NQR_line_MHz": 35.7}}}, "ground_state": {"method": "r²SCAN", "program": "dft", "energy_above_hull_meV_per_atom": 0, "magnetic_order": "none"}, "notes_on_the_results": {"notes": ["By Löwdin's projections, In1's p orbital along the axis of Vzz holds 1.01 electrons, and the two across it 0.77 each on average; In2's p orbital along the axis of Vzz holds 0.91 electrons, and the two across it 0.69 each on average. These counts move charge from anions to cations, so they compare only between sites with like neighbours, and to about 0.03 electron. In our tests such counts followed large changes of a gradient, but not always those of about 10%.", "At Y and Rh, a coarser mesh of k-points may change the gradient by up to a quarter, or by 0.04 × 10²¹ V/m² where it is small."]}, "run_times": {"this_property": ["r²SCAN single point with electric field gradients (9 atoms, 2,178 k-points): 18 s on 16 vCPUs (AMD EPYC).", "r²SCAN single point with electric field gradients (9 atoms, 1,134 k-points): 46 s on 4 vCPUs (AMD EPYC).", "r²SCAN single point (9 atoms, 539 k-points): 29 s on 4 vCPUs (AMD EPYC).", "Together these used 9.8 vCPU-minutes."]}}